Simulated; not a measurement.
{"formula": "HfRuSb", "space_group": "F-43m", "property": "phonon-limited electrical resistivity", "method": {"name": "Harmonic phonons and their coupling to the electrons by linear response in r²SCAN, without spin–orbit coupling, and then the Boltzmann equation, whose result our own script scales to the converged plasma energy", "program": "dft", "known_error": "In our tests it gave 0.35 to 1.6 times the measured resistivities of 37 compounds, and typically 0.85 times."}, "notes": ["The mesh of phonons stands for a supercell 13 Å wide. The electrons' smearing of 0.4 eV, with which the phonons were calculated, can hide a weak charge-density wave. For the sums over the Fermi surface, the phonons and their coupling were interpolated onto a much denser mesh.", "Spin fluctuations are left out, and if they are strong here they would add to the resistivity.", "In our tests on 20 superconductors, λ in r²SCAN was typically 1.5 times the value inferred from experiment."], "caution": "Some of these results are doubtful; see the notes after them.", "values": {"resistivity_300K_microohm_cm": 51, "resistivity_rise_300K_percent_per_K": 0.35, "resistivity_77K_microohm_cm": 9.2, "resistivity_of_8nm_wire_along_best_of_three_axes_300K_microohm_cm": 65, "current_weighted_mean_free_path_300K_nm": 2.3, "drude_lifetime_300K_fs": 5.5, "electronic_thermal_conductivity_by_wiedemann_franz_300K_W_per_m_K": 14, "plasma_energy_eV": 4.2, "root_mean_square_fermi_speed_1e6_m_per_s": 0.36, "states_of_both_spins_at_fermi_level_per_eV_per_atom": 1.06, "electron_phonon_coupling_lambda": 0.71, "transport_electron_phonon_coupling": 0.74, "phonon_energy_below_which_half_of_the_transport_coupling_lies_meV": 16, "phonon_energy_below_which_half_of_the_resistivity_at_77K_lies_meV": 10}, "structure": {"cell": {"a": 6.283}, "sites": [["Hf", "4a", 0, 0, 0], ["Ru", "4c", 0.25, 0.25, 0.25], ["Sb", "4b", 0.5, 0.5, 0.5]], "relaxed_in": "r²SCAN", "starting_structure": "a calculated one from the Materials Project"}, "ground_state": {"method": "r²SCAN", "program": "dft", "energy_above_hull_meV_per_atom": 58, "magnetic_order": "none"}, "notes_on_the_results": {"notes": ["In μΩ cm, the resistivity is 1207 times the transport coupling, λ_tr, over the square of the plasma energy in eV, times 0.97 for how fully 300 K excites the phonons, and times 1.02 for the rest: the current favours the states that scatter least, and the bands change within kT of the Fermi level. The rise with temperature and the value at 77 K are by Ziman's formula, which at 77 K lay 10 to 80% above the full Boltzmann equation in our tests.", "The mean free path is so short that a real crystal's resistivity would begin to saturate, below the value given. The wire is a square one along an edge of the cubic cell, whose walls scatter every electron diffusely. Wires in other directions may differ: in our two tests on cubic metals, they gave up to 7% more in NiAl, and about twice as much in ReO₃.", "The mean free path isn't scaled to the converged plasma energy, and its convergence with the mesh for the Fermi surface wasn't checked. With an eighth of the points on the mesh for the Fermi surface, the resistivity comes out within 1%, and the wire's differs by under 1%. The full mesh's density of states is within 3% of the converged one. The phonons' own mesh wasn't refined. The phonons were calculated directly at none of the wavevectors that would double the primitive cell, so an instability there could be missed."]}, "run_times": {"this_property": ["r²SCAN single point (3 atoms, 5×5×5 k-mesh): 5 s on 4 vCPUs (AMD EPYC).", "r²SCAN relaxation, 2 runs (3 atoms): 9 s (9×9×9 k-mesh, 2 steps) and 18 s (15×15×15 k-mesh, 3 steps) on 4 vCPUs (AMD EPYC).", "r²SCAN DFPT electron–phonon coupling with its ground state, Boltzmann resistivity and Eliashberg equations (3 atoms, 9×9×9 k-mesh, 3×3×3 q-mesh, 22×22×22 fine k- and q-mesh): 4.7 min on 16 vCPUs (AMD EPYC).", "Together these used 78 vCPU-minutes."]}}